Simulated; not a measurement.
{"formula": "MoSeS", "space_group": "R3m", "property": "point defect", "of": {"defect": "F on S's site"}, "method": {"name": "r²SCAN+rVV10 supercell at one k-point, searched from several starting structures in PBEsol, corrected for its size, and set against HSE06's band edges", "program": "VASP 6.6.1, with our DFT code for the band edges and the permittivity, and pydefect 0.10.1 for the correction", "known_error": "Twenty donors' levels were 0.15 eV from measured ones on average, but the seven deeper than 0.1 eV were 0.4 off and the worst 1.4; formation energies were 0.5 eV off for Schottky and Frenkel pairs, nearly all in halides, and a like calculation of neutral oxygen vacancies was 0.8 eV off."}, "notes": ["Charges from +1 to −1 were calculated, in a supercell of 48 atoms whose images lie 9.8 Å apart. There, at one mean-value k-point, away from Γ, VASP relaxed nine defect structures with PBEsol, and then, with r²SCAN+rVV10, the best at each charge that the defect held. A relaxation stops, often at its first step in the second functional, once it is predicted to gain under 4 meV more in the first or 8 meV in the second, and that gain is counted. One that runs out of steps may have up to 50 meV left. The size correction (after Kumagai and Oba) uses a static permittivity of 6.6 to 16.0 by axis.", "F₂ is taken as no richer than at 1000 K and 1 bar, and all else is at 0 K."], "caution": "Some of these results are doubtful; see the notes after them.", "values": {"host_band_gap_eV": 1.37, "stable_charges": [1, 0, -1], "transition_levels": [{"charges": "+1/0", "above_valence_band_eV": 0.76, "below_conduction_band_eV": 0.6}, {"charges": "0/-1", "above_valence_band_eV": 1.26, "below_conduction_band_eV": 0.1}], "formation_energy_with_fermi_level_at_valence_band_top_eV": {"+1": 0.73, "0": 1.5, "-1": 2.76}, "formation_energy_with_fermi_level_in_mid_gap_eV": 1.42, "growth_for_these_energies": {"favours_the_defect": "most", "chemical_potentials_from_elements_at_0_K_eV": {"F": -3.47, "S": -1.49}, "in_equilibrium_with": ["the phases into which the crystal would decompose, in its place", "elemental Mo", "solid Mo₃Se₄S₂ from our own calculations", "solid MoF₃ from the Materials Project"]}, "unpaired_electrons": {"+1": 0, "0": 1, "-1": 0}, "capture_of_a_carrier": {"charge_before": 0, "captures": "hole", "zero_phonon_line_eV": 0.76, "relaxation_energy_eV": 0.35, "mean_phonon_energy_meV": 22, "huang_rhys_factor": 16.0, "classical_barrier_to_nonradiative_capture_eV": 0.12, "emission_peak_if_radiative_eV": 0.42, "emission_width_at_300_K_eV": 0.32}}, "structure": {"cell": {"a": 3.24, "c": 19.014}, "sites": [["Mo", "3a", 0, 0, 0], ["Se", "3a", 0, 0, 0.4223], ["S", "3a", 0, 0, 0.2534]], "relaxed_in": "r²SCAN+rVV10", "starting_structure": "a calculated one from the Open Quantum Materials Database"}, "ground_state": {"method": "r²SCAN+rVV10", "program": "our DFT code", "energy_above_hull_meV_per_atom": 7, "magnetic_order": "none"}, "notes_on_the_results": {"notes": ["Aligned by the mean electrostatic potential, HSE06's valence-band top lies 0.24 eV below r²SCAN+rVV10's, and its conduction-band bottom 0.19 eV above r²SCAN+rVV10's, whose gap is 0.94 eV with the supercell's settings. Unless it is said below, a deep level stays put while those edges move, so its depth changes by that edge's shift.", "At a charge of +1, it has 3 Mo at 2.23 Å, where S had 3 Mo at 2.41 Å, and lies 0.3 Å off the site. At a charge of 0, with one unpaired electron and 66% of the atoms' spin on one Mo, it has 2 Mo at 2.17 Å, where S had 3 Mo at 2.41 Å (of which 1 Mo is now 2.70 Å away), and lies 0.4 Å off the site. At a charge of −1, it has 2 Mo at 2.18 Å, where S had 3 Mo at 2.41 Å (of which 1 Mo is now 2.97 Å away), and lies 0.5 Å off the site.", "These energies put the crystal 7 meV per atom above its competing phases of other formulas, which is within the functional's error, so it is taken as level with them, which narrows the chemical potentials' range or fixes them.", "At a charge of 0 the defect can capture a hole from the valence-band top, which frees 0.76 eV. The atoms then move, by 2.6 amu^½ Å in mass-weighted distance, and give 0.35 eV to phonons, so the emission peaks at 0.42 eV. By the forces that set off that motion, the phonons' mean energy is 22 meV, and so the Huang–Rhys factor is 16. That makes the band 0.20 eV wide at half its height in the cold, and 0.32 eV at 300 K. The two states' parabolas cross 0.12 eV up, which is the classical barrier to capture without light. Any error in HSE06's gap passes into these energies. Stiff modes rule the phonons' mean energy, so the Huang–Rhys factor is a lower bound. In our tests in GaN, this method's emission peaks were 0.15 to 0.9 eV too low.", "The level (0/−1) lies inside r²SCAN's own conduction band, and would leave the gap if it moved with that edge to HSE06's. The level (0/−1) lies so near the conduction-band bottom that the charge −1 may not be stable. Only the nearest neighbours are listed, so longer bonds may be left out.", "The remaining notes are on the crystal's structure and ground state.", "At its size, the gap in r²SCAN+rVV10 is typically 20 to 40% too narrow, by our tests, and can be under half the real one."]}, "run_times": {"this_property": ["Our DFT code, r²SCAN single point, 2 runs (3 atoms): 4 s (196 k-points) and 4 s (722 k-points) on 4 vCPUs (AMD EPYC).", "Our DFT code, r²SCAN single point with band energies, 3 runs (3 atoms): from 3 s (196 k-points, bands at 37 k-points) to 7 s (432 k-points, bands at 4 k-points) on 4 vCPUs (AMD EPYC), summing to 15 s.", "Our DFT code, HSE06 single point with band energies (3 atoms, 432 k-points, bands at 3 k-points): 31 s on 16 vCPUs (AMD EPYC).", "Our DFT code, r²SCAN DFPT Γ-point phonons, permittivity and Born charges with their ground state (3 atoms, 338 k-points, further k-points of its own for the field's response): 37 s on 4 vCPUs (AMD EPYC).", "pydefect, finite-size charge corrections, 13 runs: 2 to 4 s each on 4 vCPUs, summing to 33 s.", "Its runs, timed or not, include those on the perfect crystal, and any on an element, but not those behind its hull of competing phases."]}}